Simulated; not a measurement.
{"formula": "SrZn6Ga4", "space_group": "P-6m2", "property": "optical response and colour of a metal", "method": {"name": "r²SCAN", "program": "dft", "known_error": "In our tests on 21 metals, its reflectance near 633 nm missed the measured one by 4 percentage points in the median, but by 19 to 28 in copper, TiN and AuAl₂, and in an earlier test by 38 in VN."}, "notes": ["The spectrum is that of independent particles, without local fields or spin–orbit coupling. The free electrons' damping isn't calculated, but taken as 0.1 eV. The transitions between bands are smeared by 0.1 eV, and their lifetimes, which would smooth peaks and dips, are left out.", "A reflectance is a flat surface's at normal incidence, and the colour is that of its mirror reflection in daylight. They and ε are means over polarisations. The film is free-standing and has that mean ε, and the sunlight is AM1.5G. The sphere is far smaller than the wavelength, and a value for a range is a mean over photon energy. The dip is the lowest clear local minimum from 390 to 750 nm, and its place is only rough.", "The lowest plasmon is taken as the first energy at which ε₁ rises through zero with an ε₂ under 2, or under 5 if that zero is sharp. The strongest peak of energy loss can lie far higher. Over 8 eV ε₁ often grazes zero, so the plasmon can be many eV wide, and another zero could have counted. Its energy hasn't been tested against measurement."], "values": {"unscreened_plasma_energy_of_free_electrons_eV": 5.19, "least_unscreened_plasma_energy_over_polarisations_eV": 4.98, "polarisation_of_plasmon_and_onset": "along c", "lowest_plasmon_eV": 12.75, "interband_onset_eV": null, "reflectance_percent": {"450 nm": 76, "550 nm": 74, "633 nm": 73, "650 nm": 74}, "permittivity_at_633_nm": {"ε1": -19, "ε2": 31}, "dip_in_reflectance": {"wavelength_nm": 610, "reflectance_percent": 72}, "interband_ε2": {"0.5 eV": 123, "0.75 eV": 70, "1 eV": 80, "1.25 eV": 60, "1.5 eV": 70, "2 eV": 31, "3 eV": 14, "5 eV": 3.3}, "plasmonic_quality_−ε1/ε2_at_633_nm": 0.61, "colour_CIELAB": {"L*": 89, "a*": -1, "b*": -2, "C*": 2}, "sunlight_absorbed_by_an_opaque_piece_percent": 24, "daylight_through_a_10_nm_film_percent": 11, "width_of_hyperbolic_range_eV": 0.0, "absorption_of_a_small_sphere_in_water_um2_per_um3": {"400 to 700 nm": 7.9, "700 to 1350 nm": 2.2}, "mean_interband_ε2_from_800_to_2500_nm": 74}, "structure": {"cell": {"a": 7.32, "c": 4.178}, "sites": [["Sr", "1a", 0, 0, 0], ["Zn", "3j", 0.536, 0.464, 0], ["Zn", "3k", 0.2053, 0.7947, 0.5], ["Ga", "1c", "1/3", "2/3", 0], ["Ga", "3k", 0.7973, 0.2027, 0.5]], "relaxed_in": "r²SCAN", "starting_structure": "a calculated one from the Alexandria database"}, "ground_state": {"method": "r²SCAN", "program": "dft", "energy_above_hull_meV_per_atom": 97, "magnetic_order": "none"}, "notes_on_the_results": {"notes": ["The free electrons' plasma energy is 5.19 eV (5.0 across c and 5.6 along c). The plasmon is given for light polarised along c, where the crystal conducts best. With the transitions between bands, the lowest plasmon lies at 12.75 eV, where that polarisation's ε₁ rises through zero and ε₂, with the free electrons' part, is 0.47.", "For light polarised along c, the ε₂ of the transitions between bands is already over 1 at 0.3 eV, the lowest energy that is looked at, so no onset is given. A clear window, in which it stays under 1 just above the plasmon, is looked for only where the plasmon lies under 5 eV.", "At 633 nm, depending on the polarisation, it reflects 75% across c and 68% along c, a contrast of 7 points.", "The absorption of a small sphere of it in water has no strong, clear peak between 0.5 and 5 eV, but rises to 75 μm² per μm³ by 5 eV. The sphere's plasmon needs ε₁ near −3.5 and a small ε₂."]}, "run_times": {"this_property": ["r²SCAN single point with independent-particle optics (11 atoms, 396 k-points, 131 bands, k·p interpolation between the k-points): 1.7 min on 4 vCPUs (AMD EPYC)."]}}